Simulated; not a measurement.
{"formula": "Sc10Ge3As3", "space_group": "P-62m", "property": "relaxed structure and formation energy", "method": {"name": "r²SCAN", "program": "dft", "known_error": "On alloys and other crystals with few anions or none in our tests, it missed measured formation enthalpies by 0.05 eV per atom and volumes by 1.5% on average. Its competing phases and elements may have used any of our builds. Put on one zero, their energies agreed within 0.13 meV per atom in nine of ten, but about one magnetic run in fifty ended in another state."}, "notes": ["A learned potential took the relaxation's first steps, and DFT finished it. No distortion of lower symmetry was looked for, except any that an order of spins or orbitals brings, so the crystal may be unstable against one.", "The hull is built from a list of measured and predicted phases of these elements, in the same method. Most of those were relaxed by a learned potential and then loosely by DFT, which in a few left the potential's cell as it was.", "In our tests the cohesive energies of 22 transition metals missed by 0.4 eV per atom on average, and a compound carries its elements' errors in proportion.", "The states at the Fermi level are averaged over about 0.1 eV.", "A label such as Sc1 counts that element's sites, in the structure's order.", "Our list of phases has no other structure of this formula, so none was compared."], "values": {"formation_energy_eV_per_atom": -1.079, "energy_above_hull_meV_per_atom": 3, "cohesive_energy_eV_per_atom": 4.86, "band_gap_eV": 0.0, "states_at_fermi_level_per_eV_per_atom": 0.63, "unenhanced_sommerfeld_coefficient_mJ_per_K2_per_mol_of_atoms": 1.49, "density_g_per_cm3": 4.69, "volume_Å3_per_atom": 19.74, "magnetic_order": "none", "dimensions_of_bonding": 3, "is_polar": false, "nearest_neighbours_Å": {"Sc–As": 2.69, "Sc–Ge": 2.7}, "neighbours": {"Sc1": "3 Ge (2 at 2.70 and 1 at 2.90 Å), 2 As at 3.12 Å and 10 Sc (2 at 3.36, 4 at 3.38 and 4 at 3.49 Å)", "Sc2": "3 As (2 at 2.69 and 1 at 2.91 Å), 2 Ge at 3.12 Å and 10 Sc (2 at 3.37, 4 at 3.38 and 4 at 3.49 Å)", "Sc3": "3 Ge at 2.85 Å, 3 As at 2.85 Å and 8 Sc (2 at 2.90 and 6 at 3.38 Å)", "Ge": "9 Sc at 2.70 to 3.12 Å", "As": "9 Sc at 2.69 to 3.12 Å"}, "lowest_mixture_of_other_formulas": [{"formula": "Sc5As3", "space_group": "Pnma", "share_of_atoms": 0.5, "formation_energy_eV_per_atom": -1.244, "structure_is_from": "the Materials Project"}, {"formula": "Sc5Ge3", "space_group": "P6_3/mcm", "share_of_atoms": 0.5, "formation_energy_eV_per_atom": -0.919, "structure_is_from": "the Materials Project"}], "energy_above_that_mixture_meV_per_atom": 3}, "structure": {"cell": {"a": 7.926, "c": 5.806}, "sites": [["Sc", "3f", 0.2445, 0, 0], ["Sc", "3g", 0.7546, 0, 0.5], ["Sc", "4h", "1/3", "2/3", 0.2501], ["Ge", "3f", 0.6107, 0, 0], ["As", "3g", 0.3878, 0, 0.5]], "relaxed_in": "r²SCAN", "before_relaxation": {"source": "a calculated one from the Alexandria database", "space_group": "P-62m", "cell": {"a": 7.955, "c": 5.806}, "sites": [["Sc", "3f", 0.2437, 0, 0], ["Sc", "3g", 0.7557, 0, 0.5], ["Sc", "4h", "1/3", "2/3", 0.2499], ["Ge", "3f", 0.6094, 0, 0], ["As", "3g", 0.3894, 0, 0.5]]}}, "notes_on_the_results": {"notes": ["Through its 2 As, Sc1 shares corners with 16 Sc (Sc–As–Sc 69 to 137°). Through its 3 As, Sc2 shares edges with 4 Sc, and corners with 16 Sc (Sc–As–Sc 73 to 141°). Through its 3 As, Sc3 shares a face with 1 Sc, edges with 3 Sc, and corners with 15 Sc (Sc–As–Sc 69 to 144°). That count leaves out Ge.", "The formation energy is relative to hcp Sc (ferromagnetic in r²SCAN, unlike the real metal; the moments lower that metal by about 40 meV per Sc atom), diamond Ge and black As (not its usual form).", "The relaxed crystal is itself among the listed phases, one from Alexandria.", "No lower state came from starting with parallel or opposed spins."]}, "run_times": {"relaxation_and_ground_state": ["The learned potential PET-MAD, first guess at the structure, which DFT may not use (16 atoms): 17 s on 4 vCPUs (AMD EPYC).", "r²SCAN single point, 6 runs (16 atoms): from 20 s (200 k-points, light settings) to 82 s (36 k-points, spin-polarised) on 4 vCPUs (AMD EPYC), summing to 4.6 min.", "r²SCAN single point, 6 runs: from 13 s (16 atoms, 441 k-points) to 46 s (32 atoms, 100 k-points, spin-polarised, light settings) on 16 vCPUs (AMD EPYC), summing to 2.4 min.", "r²SCAN relaxation (16 atoms, 175 k-points, 5 steps): 17 s on 16 vCPUs (AMD EPYC).", "r²SCAN single point with band energies (16 atoms, 175 k-points, bands at 96 k-points): 15 s on 16 vCPUs (AMD EPYC).", "Together these used 67 vCPU-minutes."]}}